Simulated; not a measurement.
{"material": "amorphous SiO₂/largely crystalline HfO₂ with an oxide layer of 50% Rb and 50% Zr", "family": "dipole layers between amorphous silica and largely crystalline hafnia", "design": {"dopant": "Rb", "codopant": "Zr", "share": 50}, "added_cations_1e14_per_cm2": {"Rb": 3.63, "Zr": 3.63}, "method": "Learned potentials made this structure. NEP89 quenched the two films, and PET-MAD relaxed them, and then, with every mass set to 25 u, melted the middle of the stack at 5000 K, held it at 3200 K for 4.5 ps, cooled it to 1400 K in 9 ps and then to 100 K, and relaxed it. r²SCAN at 500 eV (PAW, Γ point, dipole correction) then relaxed it for up to 12 steps, towards 0.12 eV/Å. Atoms tagged 0 stayed where the potentials put them, and those tagged 2 moved as one body. The undoped stacks' and crystalline oxides' values were calculated beforehand in the DFT code, with the same PAW files. A threshold shift is the vacuum step of a blank, which is the same stack with a layer of HfO₂, less this stack's.", "check_against_measurements": "This method missed its check: for six elements, differences between mean shifts were 0.32 V off, where 0.25 was allowed and predicting no change gives 0.44. That supports a large change's direction, and not its size. The other quantities are unchecked. No measured shift was compared for Rb. No measured shift was compared for Zr.", "limits": "There is no silicon channel, gate metal or fixed charge, and the layer was put at the interface by hand. The potentials have no explicit long-range electrostatics. PET-MAD's energies favour large dipoles more than r²SCAN's do, so it probably exaggerates differences between layers. The slab's free faces can set its gap. The melt's height is fixed by an assumed volume for each oxide, which the added thickness mostly repeats.", "note": "This is one small glass. Its step scatters from glass to glass by 0.6 to 1.2 V, depending on the layer, so only the mean of many is a prediction. A state's shares are as the DFT code divides it among the atoms, and another division would give other shares.", "zero_of_the_shifts": "The blank only adds HfO₂ to HfO₂, which should shift nothing, yet its vacuum step lies 0.26 ± 0.05 V from that of the stack with no layer, for an unknown cause. So the zero of these shifts is unsure by about that much, and those from the blank were mostly more negative than the measured ones.", "threshold_shift_of_all_cells_V": {"mean": -1.13, "standard_error": 0.084, "cells": 127, "mean_from_the_stack_with_no_layer": -0.869}, "r2SCAN": {"vacuum_step_hafnia_less_silica_eV": -0.31, "slab_gap_eV": 4.104, "highest_filled_state_shares": {"O": 0.95, "Si": 0.0, "Hf": 0.04, "Zr": 0.0, "Rb": 0.0}, "lowest_empty_state_shares": {"O": 0.58, "Si": 0.16, "Hf": 0.12, "Zr": 0.1, "Rb": 0.04}, "threshold_shift_V": -1.249, "largest_force_left_eV_per_angstrom": 0.78, "dopants": {"Rb": {"effective_coordination_number": 6.17, "oxygen_bond_angstrom": 2.879, "share_of_its_oxygens_on_Si": 0.45, "share_of_its_oxygens_on_Hf": 0.59}, "Zr": {"effective_coordination_number": 5.38, "oxygen_bond_angstrom": 2.077, "share_of_its_oxygens_on_Si": 0.18, "share_of_its_oxygens_on_Hf": 0.86}}, "Si_O_Si_bridges": 47, "oxygens_on_one_Si": 3, "O_O_bonds": 0}, "structure_from_the_learned_potentials": {"cell_angstrom": [10.5, 10.5, 29.0], "elements": "O O Si O O O O Si Si O O Si O O O Si O O Si Si Si O O Si O O O Si O O Si Si O O O O O Si Si O O O Si Si O O Si O O Si O O O O O O O O O Si O Si Si O O O O Si Si O O Si O Hf O Hf O Hf Hf O O Hf Hf O O O O Hf O O O O O O O Hf O Hf O Hf O Hf O O Hf O O Hf O O O Hf O Hf O O O O O Hf O O O Hf O O O O Hf Hf O Hf Hf Hf O O O Hf O O O O O Hf O Zr O O Zr O Rb Rb O Rb Rb O O Zr O O Zr O", "tags": "011101000101001110010010000011001100010010101110111010100001101011110111112211121121222211222112111112122111222222221111121112121221121222211222111111111111111111", "positions_angstrom": [[2.293, 9.936, 7.075], [7.596, 0.543, 10.035], [3.812, 7.023, 11.484], [3.225, 5.523, 10.745], [10.026, 10.475, 7.28], [9.869, 6.354, 12.076], [7.614, 9.796, 5.971], [3.198, 8.731, 6.48], [0.568, 2.601, 8.548], [4.11, 0.924, 12.404], [9.346, 1.275, 5.183], [3.695, 10.313, 11.232], [1.461, 1.271, 8.556], [9.196, 4.045, 5.314], [5.965, 2.8, 12.072], [6.375, 6.057, 9.7], [7.411, 7.253, 12.955], [6.15, 9.936, 8.127], [1.002, 10.329, 7.974], [7.126, 3.695, 11.419], [3.392, 6.002, 7.356], [3.493, 7.612, 7.633], [7.752, 4.841, 12.379], [0.441, 7.893, 5.68], [5.853, 1.203, 6.165], [0.282, 7.858, 7.322], [1.754, 5.787, 7.423], [6.083, 5.442, 6.622], [7.801, 6.627, 10.357], [4.785, 0.275, 10.115], [0.398, 6.431, 8.132], [9.341, 2.633, 6.104], [6.519, 4.448, 10.111], [3.65, 3.014, 10.698], [2.081, 8.043, 5.408], [0.166, 2.857, 7.006], [4.703, 9.292, 5.998], [3.081, 4.269, 9.749], [6.062, 10.117, 6.51], [10.09, 9.16, 5.099], [3.89, 3.315, 13.436], [6.029, 2.026, 8.626], [6.028, 7.135, 13.881], [9.2, 10.286, 5.875], [0.764, 9.464, 9.31], [1.538, 3.725, 9.32], [0.674, 10.004, 10.82], [9.614, 5.577, 7.536], [10.026, 0.614, 11.158], [4.369, 2.535, 12.102], [9.666, 2.341, 9.299], [6.267, 6.156, 8.065], [4.636, 7.075, 12.985], [4.55, 5.86, 6.155], [2.096, 0.199, 11.178], [10.116, 6.56, 5.168], [7.469, 5.895, 5.849], [5.995, 3.833, 6.626], [8.076, 2.392, 7.083], [6.132, 0.549, 9.285], [3.742, 8.721, 11.305], [9.087, 5.544, 5.96], [8.873, 1.478, 10.408], [3.85, 4.76, 8.326], [0.231, 8.686, 11.618], [5.876, 5.724, 14.688], [5.206, 6.849, 10.469], [0.641, 7.131, 11.333], [6.465, 2.39, 7.108], [8.372, 2.658, 11.382], [0.54, 6.645, 9.741], [8.233, 6.333, 11.901], [2.453, 1.778, 16.188], [7.983, 0.629, 19.719], [4.506, 0.46, 21.892], [7.998, 1.722, 23.471], [6.382, 3.231, 16.143], [1.111, 5.86, 19.738], [4.399, 5.875, 19.766], [6.244, 2.873, 23.9], [7.638, 9.855, 17.861], [8.161, 2.084, 16.068], [9.744, 4.308, 22.368], [2.696, 1.89, 19.654], [4.506, 5.71, 21.886], [9.751, 0.432, 23.845], [0.995, 0.466, 21.887], [4.5, 6.97, 23.468], [6.266, 1.815, 19.922], [9.568, 3.417, 16.299], [9.754, 8.123, 23.898], [8.002, 8.438, 22.084], [4.503, 8.437, 22.079], [7.889, 7.373, 18.243], [4.547, 9.83, 18.318], [4.499, 1.722, 23.471], [6.347, 9.774, 20.227], [2.782, 8.588, 18.466], [0.79, 1.913, 18.019], [6.179, 3.32, 18.516], [9.615, 8.403, 16.368], [0.996, 1.723, 23.469], [2.359, 9.318, 16.484], [0.995, 3.19, 22.078], [0.998, 6.973, 23.464], [2.717, 9.867, 20.172], [1.09, 4.446, 18.218], [2.766, 3.094, 17.753], [6.255, 0.432, 23.842], [4.498, 3.184, 22.076], [2.748, 5.68, 23.83], [9.751, 9.56, 22.371], [7.994, 5.716, 21.887], [2.747, 4.303, 22.365], [7.996, 3.189, 22.08], [0.99, 5.713, 21.884], [6.244, 4.511, 20.227], [2.753, 4.629, 20.287], [0.83, 9.9, 18.38], [9.8, 8.36, 18.463], [9.795, 4.518, 20.188], [2.748, 8.12, 23.896], [4.47, 7.342, 18.151], [4.443, 0.787, 19.693], [8.012, 1.97, 18.027], [6.249, 5.68, 23.844], [9.784, 6.978, 19.927], [6.248, 8.122, 23.901], [6.132, 8.448, 18.698], [6.254, 9.556, 22.373], [8.006, 0.465, 21.889], [0.983, 0.811, 19.828], [9.806, 3.366, 18.451], [6.247, 4.307, 22.37], [9.679, 1.837, 19.945], [9.746, 2.874, 23.898], [2.748, 0.431, 23.838], [8.0, 6.97, 23.472], [2.747, 2.872, 23.896], [7.22, 0.602, 15.072], [9.522, 9.727, 20.113], [1.001, 8.44, 22.074], [9.745, 5.682, 23.84], [2.752, 9.556, 22.371], [6.428, 8.27, 15.015], [7.975, 5.92, 19.783], [4.53, 4.5, 18.296], [9.648, 0.552, 15.845], [1.091, 0.385, 16.561], [4.594, 2.032, 18.012], [4.525, 0.103, 15.317], [8.429, 5.817, 15.839], [6.172, 7.029, 20.097], [0.953, 2.949, 12.804], [1.76, 6.826, 15.366], [3.261, 4.342, 16.093], [1.056, 7.322, 18.158], [4.84, 4.08, 15.095], [2.073, 7.002, 12.081], [7.977, 4.523, 18.298], [8.0, 9.463, 15.878], [2.751, 7.128, 19.973]]}, "structure_after_r2SCAN": {"cell_angstrom": [10.5, 10.5, 29.0], "elements": "O O Si O O O O Si Si O O Si O O O Si O O Si Si Si O O Si O O O Si O O Si Si O O O O O Si Si O O O Si Si O O Si O O Si O O O O O O O O O Si O Si Si O O O O Si Si O O Si O Hf O Hf O Hf Hf O O Hf Hf O O O O Hf O O O O O O O Hf O Hf O Hf O Hf O O Hf O O Hf O O O Hf O Hf O O O O O Hf O O O Hf O O O O Hf Hf O Hf Hf Hf O O O Hf O O O O O Hf O Zr O O Zr O Rb Rb O Rb Rb O O Zr O O Zr O", "tags": "011101000101001110010010000011001100010010101110111010100001101011110111112211121121222211222112111112122111222222221111121112121221121222211222111111111111111111", "positions_angstrom": [[2.293, 9.936, 7.075], [7.568, 0.525, 10.018], [3.609, 6.934, 11.416], [3.04, 5.43, 10.728], [10.026, 10.475, 7.28], [9.651, 6.469, 12.103], [7.614, 9.796, 5.971], [3.198, 8.731, 6.48], [0.568, 2.601, 8.548], [4.08, 0.904, 12.291], [9.346, 1.275, 5.183], [3.663, 10.249, 11.2], [1.461, 1.271, 8.556], [9.196, 4.045, 5.314], [5.826, 2.824, 12.033], [6.232, 6.077, 9.697], [7.122, 7.097, 13.166], [6.15, 9.936, 8.127], [1.002, 10.329, 7.974], [6.997, 3.681, 11.366], [3.392, 6.002, 7.356], [3.493, 7.612, 7.633], [7.635, 4.827, 12.311], [0.441, 7.893, 5.68], [5.853, 1.203, 6.165], [0.282, 7.858, 7.322], [1.754, 5.787, 7.423], [6.083, 5.442, 6.622], [7.546, 6.76, 10.466], [4.734, 0.172, 10.043], [0.398, 6.431, 8.132], [9.341, 2.633, 6.104], [6.438, 4.473, 10.064], [3.684, 2.918, 10.45], [2.081, 8.043, 5.408], [0.166, 2.857, 7.006], [4.703, 9.292, 5.998], [3.03, 4.217, 9.694], [6.062, 10.117, 6.51], [10.09, 9.16, 5.099], [3.498, 3.306, 13.125], [6.029, 2.026, 8.626], [5.595, 6.598, 13.902], [9.2, 10.286, 5.875], [0.748, 9.448, 9.29], [1.496, 3.745, 9.248], [0.607, 10.01, 10.788], [9.614, 5.577, 7.536], [9.981, 0.64, 11.115], [4.221, 2.516, 11.956], [9.651, 2.344, 9.281], [6.267, 6.156, 8.065], [4.354, 6.728, 12.889], [4.55, 5.86, 6.155], [2.046, 0.122, 11.17], [10.116, 6.56, 5.168], [7.469, 5.895, 5.849], [5.995, 3.833, 6.626], [8.076, 2.392, 7.083], [6.098, 0.54, 9.286], [3.708, 8.666, 11.383], [9.087, 5.544, 5.96], [8.823, 1.5, 10.371], [3.85, 4.76, 8.326], [0.058, 8.728, 11.575], [5.62, 5.089, 14.414], [4.957, 6.795, 10.339], [0.439, 7.167, 11.298], [6.465, 2.39, 7.108], [8.249, 2.65, 11.326], [0.37, 6.638, 9.733], [8.023, 6.363, 11.962], [1.686, 0.609, 15.304], [7.32, -0.517, 18.796], [3.876, -0.699, 20.938], [7.368, 0.563, 22.517], [5.677, 2.151, 15.302], [0.488, 4.743, 18.791], [3.825, 4.801, 18.779], [5.614, 1.714, 22.946], [7.274, 8.788, 17.03], [7.471, 1.142, 15.07], [9.114, 3.148, 21.415], [1.949, 0.714, 18.781], [3.875, 4.551, 20.933], [9.121, -0.728, 22.892], [0.364, -0.694, 20.934], [3.87, 5.81, 22.514], [5.634, 0.647, 18.999], [8.957, 2.351, 15.355], [9.123, 6.964, 22.944], [7.371, 7.279, 21.131], [3.872, 7.278, 21.126], [7.37, 6.288, 17.3], [3.939, 8.826, 17.402], [3.868, 0.563, 22.517], [5.77, 8.586, 19.234], [2.165, 7.493, 17.568], [0.039, 0.739, 17.109], [5.636, 2.191, 17.634], [9.32, 7.587, 15.498], [0.365, 0.564, 22.516], [1.818, 8.199, 15.596], [0.364, 2.03, 21.125], [0.367, 5.814, 22.511], [2.11, 8.727, 19.267], [0.311, 3.321, 17.308], [1.854, 1.892, 16.933], [5.624, -0.727, 22.889], [3.867, 2.025, 21.122], [2.117, 4.521, 22.877], [9.12, 8.4, 21.418], [7.363, 4.556, 20.934], [2.116, 3.144, 21.412], [7.365, 2.029, 21.127], [0.359, 4.554, 20.931], [5.595, 3.37, 19.31], [2.221, 3.445, 19.128], [0.266, 8.754, 17.493], [9.195, 7.283, 17.614], [9.14, 3.389, 19.276], [2.118, 6.961, 22.943], [3.8, 6.303, 17.168], [3.76, -0.286, 18.81], [7.331, 0.883, 17.048], [5.618, 4.521, 22.89], [9.18, 5.865, 19.042], [5.618, 6.963, 22.948], [5.535, 7.355, 17.571], [5.623, 8.396, 21.42], [7.376, -0.694, 20.936], [0.253, -0.347, 18.929], [9.1, 2.224, 17.569], [5.616, 3.148, 21.417], [8.975, 0.718, 19.052], [9.115, 1.715, 22.944], [2.118, -0.728, 22.885], [7.369, 5.811, 22.518], [2.117, 1.712, 22.942], [6.681, -0.418, 14.113], [8.982, 8.626, 19.233], [0.37, 7.28, 21.12], [9.114, 4.522, 22.887], [2.121, 8.396, 21.418], [5.702, 7.572, 15.203], [7.353, 4.837, 18.845], [4.504, 3.817, 17.079], [9.058, -0.362, 14.864], [0.411, -0.873, 15.642], [3.836, 1.213, 17.268], [4.007, -0.673, 14.751], [8.343, 4.888, 15.141], [5.555, 5.94, 19.033], [0.812, 2.363, 13.418], [1.283, 5.8, 14.552], [2.406, 3.282, 15.576], [0.443, 6.183, 17.253], [4.318, 3.628, 15.043], [1.9, 7.034, 11.942], [7.383, 3.434, 17.377], [7.642, 8.574, 15.008], [2.149, 5.987, 19.06]]}, "run_times": ["melt and quench of 2 cells with the learned potential PET-MAD, 64 runs (162 atoms): 2,123 to 4,220 s each on 4 vCPUs (AMD EPYC, Intel Xeon).", "r²SCAN relaxation, 127 runs (162 atoms): 100 to 1,238 s each on 16 vCPUs (AMD EPYC, Intel Xeon).", "HSE06 single point, 4 runs (162 atoms): 411 to 592 s each on 16 vCPUs (AMD EPYC)."]}